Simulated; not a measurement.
{"formula": "Sr2Zn(OH)6", "space_group": "P2_1/c", "property": "lattice thermal conductivity", "of": {"temperature_K": 600}, "method": {"name": "the phonons' Boltzmann equation with three-phonon, four-phonon and isotope scattering, and wave-like tunnelling between branches, on forces from r²SCAN", "program": "The DFT code, phono3py 4.13 and FourPhonon 1.3, with our own scripts for the force constants", "known_error": "In our tests near 300 K, some in PBEsol, crystals that were too anharmonic for this method or had imaginary modes came out at 0.3 to 4 times the measured value."}, "notes": ["An element's sites are numbered in the order in which the structure lists them.", "Wavevectors q are in the reciprocal axes of the conventional cell.", "The remaining notes are on the crystal's structure and ground state.", "The gap in r²SCAN is typically 20 to 30% too narrow, by our tests."], "caution": "Some of these results are doubtful; see the notes after them.", "structure": {"cell": {"a": 5.716, "b": 6.184, "c": 9.849, "beta": 124.78}, "sites": [["Sr", "4e", 0.2812, 0.0753, 0.746], ["Zn", "2a", 0, 0, 0], ["O", "4e", 0.1415, 0.0314, 0.2473], ["O", "4e", 0.2172, 0.7191, 0.0484], ["O", "4e", 0.3878, 0.2107, 0.0556], ["H", "4e", 0.2906, 0.5755, 0.8093], ["H", "4e", 0.3029, 0.7177, 0.9874], ["H", "4e", 0.2868, 0.1818, 0.469]], "relaxed_in": "r²SCAN", "starting_structure": "a measured one from the Crystallography Open Database"}, "values": {"conductivity_W_per_m_K": null}, "ground_state": {"method": "r²SCAN", "program": "dft", "energy_above_hull_meV_per_atom": 0, "magnetic_order": "none"}, "notes_on_the_results": {"notes": ["The conductivity isn't settled, since in displacements as large as thermal motion's at 600 K the cubic forces are 30.6% of the harmonic ones, and we trust force constants of the lattice at rest only up to 30%. The fitted force constants give no imaginary phonon.", "Its phonons' widths are on average 59.7% of their frequencies, counting none as over 100%, where we trust this perturbation theory only up to 8%. Without four-phonon scattering, whose calculated rates are unsure once they are so high, the mean width would be 23.3%. The solution itself came to 1.61 W/(m K), as a mean over directions. That and the figures below may be far off, and count as no values. In our tests, crystals that were too anharmonic mostly came out at 0.4 to 0.9 times their measured conductivities, but CuI at 4 times. The force constants were fitted to the forces in 70 randomly displaced supercells, with Born charges found by perturbation theory with r²SCAN.", "By direction, the solution came to 1.72 W/(m K) along a, 1.47 along b and 1.83 along c, and its principal values are 1.47, 1.50 and 1.86. The lowest lies along b.", "The heat capacity is 3.39 MJ/(m³ K). In displacements as large as classical thermal motion's, the cubic forces are 31% of the harmonic ones. The strongest bonds set that figure, which says little of a loosely held atom. Over all the modes, most of which carry little heat, the phonons' widths are on average 59.7% of their frequencies, and would be 23.3% without four-phonon scattering. Four-phonon collisions make 57% of the scattering of those that carry the heat.", "Half of the heat is carried by phonons below 68 cm⁻¹, and nine tenths below 328, in a spectrum that reaches 3677 and whose widest gap runs from 1008 to 3580. Half is carried by free paths of over 0.37 nm, in modes that hold 0.58% of the heat capacity. Half is carried by phonons that are faster than 2.3 km/s, and half by those that live longer than 0.19 ps. These medians follow whichever modes still carry the heat, so more scattering can raise them.", "By frequency, in steps of 50 cm⁻¹ from zero, the shares of the heat are 38, 26, 8, 3, 5, 7, 7 and 4%, with 3% above 400. By branch, counted from the lowest at each wavevector, the first 6 carry 10, 23, 9, 7, 10 and 3%, and the other 84 together 38%.", "These are the 8 modes with the largest shares of the heat on this mesh of 147 wavevectors, each with its number of equivalent wavevectors, its frequency, speed and lifetime, and their joint share: branch 2 at q = (1/7, 1/7, 0), ×4, 37 cm⁻¹, 2.9 km/s, 1.2 ps, 7.7%; branch 2 at q = (0, 1/7, 0), ×2, 26 cm⁻¹, 3.2 km/s, 1.9 ps, 6.8%; branch 3 at q = (0, 1/7, 0), ×2, 39 cm⁻¹, 4.9 km/s, 0.66 ps, 5.2%; branch 4 at q = (1/7, 1/7, 0), ×4, 62 cm⁻¹, 4.2 km/s, 0.34 ps, 4.8%; branch 5 at q = (0, 0, 1/3), ×2, 64 cm⁻¹, 4.0 km/s, 0.44 ps, 3.7%; branch 1 at q = (1/7, 0, −1/3), ×2, 29 cm⁻¹, 2.3 km/s, 1.2 ps, 3.7%; branch 5 at q = (0, 1/7, 1/3), ×4, 76 cm⁻¹, 3.4 km/s, 0.26 ps, 2.5%; branch 1 at q = (0, 1/7, 0), ×2, 22 cm⁻¹, 2.6 km/s, 1.1 ps, 2.5%. The modes nearest Γ also stand for the longer waves that the mesh misses, so their shares, and those of the lowest frequencies, depend on the mesh. The four-phonon rates are sampled at random, so the lifetime and share of a mode that is scattered mostly that way can be far off.", "It would be 13% higher without four-phonon scattering, the same with one isotope of each element, and the same by relaxation times, which treat every collision as resisting the flow. Tunnelling between modes gives 95% of it, or 1.5 W/(m K), which is left out of the shares of the heat above. In grains of 100 nm, whose walls scatter every phonon, it is 1.61 W/(m K), or 100% as much. That includes 1.5 W/(m K) of tunnelling, which was calculated again with the walls' scattering added to the modes' widths. Of the heat in those grains, tunnelling aside, half is carried below 69 cm⁻¹ and nine tenths below 330, and the lowest three branches carry 42%. With tunnelling, the conductivity within such a grain is 1.72 W/(m K) along a, 1.47 along b and 1.83 along c. Tunnelling isn't calculated again for the mean values without four-phonon scattering and with one isotope of each element, but is held at 1.5 W/(m K).", "By the fitted force constants, the lowest optical mode at Γ is 49 cm⁻¹, with 58% of its kinetic energy on Zn, 26% on O (17% on O3) and 16% on Sr; and the lowest mode of the waves that double the cell, at q = (1/2, 0, 0), is 43 cm⁻¹, with 67% of its kinetic energy on Zn and 27% on Sr. A mode can be low because its atoms are heavy, so these shares needn't show which atom is held most loosely.", "At 600 K its phonons are strongly damped. Heat then also shifts their frequencies, which is left out, and can change the value by a third or more. The widths and the four-phonon share may be too high, and the conductivity too low, since the crystal has stiff bonds, with phonons up to 3677 cm⁻¹, and where such bonds swing, as in a molecular ion, this method can overstate four-phonon scattering. Hydrogen's zero-point motion is large, and its effect on the force constants is left out. In our test, r²SCAN gave LiH 1.5 times its measured conductivity, and NaH 3 times a pressed pellet's.", "A separate calculation of its harmonic spectrum, by frozen waves, found no imaginary mode at its own wavevectors."]}, "run_times": {"this_property": ["Drawing of randomly displaced supercells: 4 s on 4 vCPUs (AMD EPYC).", "r²SCAN single point, 74 runs: from 5 s (150 atoms, 2 k-points) to 24 s (150 atoms, 2×2×2 k-mesh) on 16 vCPUs, summing to 15 min.", "r²SCAN DFPT permittivity and Born charges with their ground state (30 atoms, 36 k-points, further k-points of its own for the field's response): 22 s on 16 vCPUs (Intel Xeon).", "phono3py and FourPhonon, phonon Boltzmann transport with three-phonon scattering and randomly sampled four-phonon processes, after a fit of force constants to given forces (30 atoms, 147 three-phonon q-points): 8.2 min on 16 vCPUs (Intel Xeon).", "Together these used 6.3 vCPU-hours."]}}